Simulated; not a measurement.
{"formula": "CoNiSn2", "space_group": "P2/m", "property": "relaxed structure and formation energy", "method": {"name": "r²SCAN", "program": "dft", "known_error": "On magnetic metals in our tests, it missed measured formation enthalpies by 0.08 eV per atom and volumes by 2% on average. Its competing phases and elements may have used any of our builds. Put on one zero, their energies agreed within 0.13 meV per atom in nine of ten, but about one magnetic run in fifty ended in another state."}, "notes": ["A learned potential took the relaxation's first steps, and DFT finished it. No distortion of lower symmetry was looked for, except any that an order of spins or orbitals brings, so the crystal may be unstable against one.", "The values with spin–orbit coupling rest on a further run, with no atom moved and the spins started along c. All the others leave it out.", "The hull is built from a list of measured and predicted phases of these elements, in the same method. Most of those were relaxed by a learned potential and then loosely by DFT, which in a few left the potential's cell as it was.", "In our tests the cohesive energies of 22 transition metals missed by 0.4 eV per atom on average, and a compound carries its elements' errors in proportion.", "The states at the Fermi level are averaged over about 0.1 eV.", "A label such as Co1 counts that element's sites, in the structure's order.", "Our list of phases has no other structure of this formula, so none was compared.", "r²SCAN puts the magnetic metals Cr, Fe and Co too low in energy beside many of their compounds, so one that has been made can seem unstable, most of all where that element is among its competing phases. In our tests, the formation energies of CoSb, Co₂P, Zr₂Co, HfCo₂, FeGe, FeSi and Cr₃Si lay about 0.1 to 0.2 eV per atom above measured ones, but those of Pt's alloys with Cr or Fe (CrPt₃, FePt, FePt₃ and Fe₃Pt) lay about as far below. r²SCAN puts grey tin, the reference for Sn, about 0.1 eV per atom too far below white tin, the metal (against the real difference in Mehl et al., arXiv:2010.07168). So a metal's formation energy can be about 0.1 eV too high for each Sn atom, as our fit to measured intermetallics also finds, with a wide scatter. That changes its energy above the hull only where elemental Sn is a competing phase.", "r²SCAN can give a metal moments that are too large, or that the real one lacks, and can choose the wrong order."], "values": {"formation_energy_eV_per_atom": -0.066, "energy_above_hull_meV_per_atom": 39, "cohesive_energy_eV_per_atom": 4.04, "band_gap_eV": 0.0, "states_at_fermi_level_per_eV_per_atom": 0.44, "unenhanced_sommerfeld_coefficient_mJ_per_K2_per_mol_of_atoms": 1.04, "density_g_per_cm3": 8.68, "volume_Å3_per_atom": 16.98, "magnetic_order": "antiferromagnetic", "kind_of_order_is_decided_in_this_method": true, "net_moment_μB_per_formula_unit": 0.0, "formation_energy_with_spin_orbit_eV_per_atom": -0.064, "band_gap_with_spin_orbit_eV": 0.0, "states_at_fermi_level_with_spin_orbit_per_eV_per_atom": 0.45, "dimensions_of_bonding": 3, "is_polar": false, "nearest_neighbours_Å": {"Co–Ni": 2.61, "Co–Sn": 2.61, "Ni–Ni": 2.61}, "neighbours": {"Co1": "6 Sn at 2.61 Å, 2 Ni at 2.61 Å and 2 Co at 2.65 Å", "Co2": "6 Sn (4 at 2.61 and 2 at 2.62 Å), 3 Ni (1 at 2.62, 1 at 2.63 and 1 at 2.64 Å) and 1 Co at 2.65 Å", "Ni1 and Ni3": "2 Ni at 2.61 Å, 6 Sn at 2.62 to 2.65 Å and 2 Co at 2.63 to 2.64 Å", "Ni2": "4 Co (2 at 2.61 and 2 at 2.62 Å) and 6 Sn (4 at 2.62 and 2 at 2.64 Å)", "Sn1": "3 Co at 2.61 Å and 3 Ni (2 at 2.64 and 1 at 2.65 Å)", "Sn2": "4 Co (2 at 2.61 and 2 at 2.62 Å), 2 Ni at 2.62 Å and 3 Sn (1 at 3.01, 1 at 3.02 and 1 at 3.05 Å)", "Sn3": "2 Co at 2.61 Å, 4 Ni at 2.62 Å and 3 Sn (1 at 3.02, 1 at 3.04 and 1 at 3.05 Å)"}, "lowest_mixture_of_other_formulas": [{"formula": "NiSn", "space_group": "P6_3/mmc", "share_of_atoms": 0.5, "formation_energy_eV_per_atom": -0.21}, {"formula": "Co", "share_of_atoms": 0.25}, {"formula": "Sn", "share_of_atoms": 0.25}], "energy_above_that_mixture_meV_per_atom": 39}, "structure": {"cell": {"a": 5.218, "b": 4.267, "c": 9.152, "beta": 90.61}, "sites": [["Co", "1a", 0, 0, 0], ["Co", "2m", 0.252, 0, 0.7499], ["Ni", "1c", 0, 0, 0.5], ["Ni", "1d", 0.5, 0, 0], ["Ni", "1g", 0.5, 0, 0.5], ["Sn", "2m", 0.2479, 0, 0.2488], ["Sn", "2n", 0.2466, 0.5, 0.9157], ["Sn", "2n", 0.2512, 0.5, 0.5857]], "relaxed_in": "r²SCAN", "before_relaxation": {"source": "a calculated one, made by putting other elements into a structure from the Materials Project or the Crystallography Open Database and relaxing it with the learned potential PET-OMat", "space_group": "P2/m", "cell": {"a": 5.216, "b": 4.261, "c": 9.333, "beta": 90.76}, "sites": [["Co", "1a", 0, 0, 0], ["Co", "2m", 0.2579, 0, 0.7498], ["Ni", "1c", 0, 0, 0.5], ["Ni", "1d", 0.5, 0, 0], ["Ni", "1g", 0.5, 0, 0.5], ["Sn", "2m", 0.243, 0, 0.2477], ["Sn", "2n", 0.2446, 0.5, 0.9135], ["Sn", "2n", 0.2528, 0.5, 0.5886]]}}, "notes_on_the_results": {"notes": ["The formation energy is relative to ferromagnetic fcc Co (lower in r²SCAN than its usual form), ferromagnetic fcc Ni and grey Sn."]}, "run_times": {"relaxation_and_ground_state": ["The learned potential PET-OMat, first guess at the structure, which DFT may not use (12 atoms): 7 s on 4 vCPUs (AMD EPYC).", "r²SCAN single point, 13 runs: from 11 s (12 atoms, 168 k-points, light settings) to 2.7 min (24 atoms, 80 k-points, spin-polarised, light settings) on 4 vCPUs, summing to 14 min.", "r²SCAN single point, 6 runs (spin-polarised): from 8 s (12 atoms, 160 k-points, light settings) to 3.0 min (24 atoms, 240 k-points) on 16 vCPUs, summing to 5.3 min.", "r²SCAN single point (24 atoms, 240 k-points, spin-polarised): 5 s on one H100 GPU.", "r²SCAN relaxation, 2 runs (12 atoms, 180 k-points, spin-polarised, 5 steps): 61 s to 1.9 min each on 4 vCPUs (Intel Xeon).", "r²SCAN relaxation (24 atoms, 120 k-points, spin-polarised, 5 steps): 6 s on one H100 GPU.", "r²SCAN relaxation (24 atoms, 240 k-points, spin-polarised, 4 steps): 2.4 min on 16 vCPUs (Intel Xeon).", "r²SCAN single point, with its SCF unconverged, 2 runs (24 atoms, spin-polarised, light settings): 12 min (80 k-points) and 13 min (96 k-points) on 4 vCPUs.", "r²SCAN single point, 3 runs (spin-polarised, light settings): from 49 s to 14 min (both of those: 24 atoms, 80 k-points) on 16 vCPUs (AMD EPYC), summing to 16 min.", "r²SCAN single point, 4 runs (24 atoms, spin-polarised, light settings): from 2.3 min (80 k-points) to 7.3 min (84 k-points) on 4 vCPUs, summing to 18 min.", "r²SCAN single point (24 atoms, 96 k-points, spin-polarised, light settings): 75 s on one H100 GPU.", "r²SCAN single point with band energies (24 atoms, 240 k-points, bands at 185 k-points, spin-polarised): 8 s on one H100 GPU.", "r²SCAN single point with density of states (24 atoms, 63 k-points, 504-point k-mesh for the density of states, spin-polarised): 54 s on 16 vCPUs (AMD EPYC).", "r²SCAN+SOC single point with density of states (24 atoms, 63 k-points, 504-point k-mesh for the density of states): 83 s on one H100 GPU.", "Together these used 11 vCPU-hours and 2.9 min of an H100."]}}